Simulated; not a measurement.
{"formula": "SrCu2O2", "space_group": "I4_1/amd", "property": "Seebeck coefficient against doping and temperature", "of": {"carriers": "holes"}, "method": {"name": "Boltzmann equation at a constant relaxation time, on r²SCAN's bands with spin–orbit coupling", "program": "The DFT code and BoltzTraP2 26.3.1", "known_error": "In our only tests with gaps over 1 eV in r²SCAN, on three oxides and TiCoSb, whose gaps reach 2.2 eV, it fell short of all 14 measured coefficients, typically by a third."}, "notes": ["BoltzTraP2 interpolated the bands from 78 k-points that symmetry leaves distinct, and misses further points near the edges by about 1 meV.", "Each mass is that of one parabolic band with as many holes and the same conductivity or Seebeck coefficient.", "The values without an axis are for grains of all orientations side by side.", "While one sign of carrier conducts, the coefficient depends on how the relaxation time changes with energy, and not on its length. The second set of values has scattering in proportion to the density of states, which in doped crystals missed measurements by more, nearly always falling short, and sometimes had the wrong sign.", "Doping only moves the Fermi level in the static crystal's bands, which is crude at 10²¹ per cm³. Phonon drag and polarons are left out, and whether the crystal can be so doped or so heated isn't calculated.", "The remaining notes are on the crystal's structure and ground state.", "r²SCAN binds monovalent Cu in oxides too weakly against divalent Cu and the metal, by about 0.1 eV for each Cu atom in our test against measurement. So it makes Cu₂O unstable against CuO and Cu, though the real one is stable.", "r²SCAN puts Cu's and Ag's filled d levels too high, so such a compound's gap is typically 0.8 to 1.5 eV too narrow, and can close."], "caution": "Some of these results are doubtful; see the notes after them.", "structure": {"origin_choice": 2, "cell": {"a": 5.458, "c": 9.796}, "sites": [["Sr", "4a", 0, 0.75, 0.125], ["Cu", "8d", 0, 0, 0.5], ["O", "8e", 0, 0.25, 0.1251]], "relaxed_in": "r²SCAN", "starting_structure": "a calculated one from the Materials Project"}, "values": {"net_doping_per_cm3": [1e+18, 1e+19, 1e+20, 1e+21], "seebeck_coefficient_microvolt_per_K": {"300 K": [634, 437, 246, 91], "600 K": [749, 551, 354, 169], "900 K": [813, 615, 417, 224]}, "seebeck_coefficient_with_scattering_by_density_of_states_microvolt_per_K": {"300 K": [546, 349, 164, 12], "600 K": [680, 482, 286, 109], "900 K": [779, 581, 384, 202]}, "seebeck_coefficient_by_axis_microvolt_per_K": {"a": {"300 K": [634, 436, 244, 88], "600 K": [747, 549, 352, 167], "900 K": [810, 612, 414, 221]}, "c": {"300 K": [637, 440, 251, 102], "600 K": [757, 559, 362, 178], "900 K": [823, 625, 427, 235]}}, "conductivity_over_relaxation_time_1e18_per_ohm_m_s": {"300 K": [0.012, 0.12, 1.1, 7.1], "600 K": [0.0051, 0.05, 0.49, 3.9], "900 K": [0.0028, 0.028, 0.27, 2.4]}, "conductivity_over_relaxation_time_by_axis_1e18_per_ohm_m_s": {"a": {"300 K": [0.015, 0.15, 1.4, 8.7], "600 K": [0.0062, 0.062, 0.6, 4.7], "900 K": [0.0034, 0.034, 0.33, 2.9]}, "c": {"300 K": [0.0063, 0.062, 0.58, 4.0], "600 K": [0.0028, 0.028, 0.27, 2.2], "900 K": [0.0016, 0.016, 0.16, 1.4]}}, "fermi_level_below_the_valence_band_top_eV": {"300 K": [-0.12, -0.06, 0.0, 0.08], "600 K": [-0.34, -0.22, -0.1, 0.03], "900 K": [-0.59, -0.41, -0.23, -0.04]}, "conductivity_mass_in_electron_masses": {"300 K": [2.4, 2.4, 2.5, 4.0], "600 K": [5.6, 5.6, 5.7, 7.3], "900 K": [10, 10, 10, 12]}, "seebeck_mass_in_electron_masses": {"300 K": [3.0, 3.0, 3.0, 3.2], "600 K": [3.6, 3.6, 3.6, 3.6], "900 K": [4.0, 4.0, 4.0, 3.9]}, "highest_power_factor_over_relaxation_time_1e10_W_per_m_K2_s": {"300 K": 7.9, "600 K": 11, "900 K": 12}, "doping_at_that_power_factor_per_cm3": {"300 K": 3e+20, "600 K": 8e+20, "900 K": 1e+21}, "seebeck_coefficient_at_that_power_factor_microvolt_per_K": {"300 K": 166, "600 K": 186, "900 K": 224}, "gap_of_these_bands_eV": 2.08}, "ground_state": {"method": "r²SCAN", "program": "dft", "energy_above_hull_meV_per_atom": 29, "magnetic_order": "none"}, "notes_on_the_results": {"notes": ["The bands have a gap of 2.08 eV, against a gap of 2.12 eV without spin–orbit coupling.", "Within 0.3 eV of their top, the valence bands have maxima at Γ (one valley), at Γ (one valley, 0.02 eV lower) and at Γ (one valley, 0.23 eV lower).", "The highest power factor is sought among the dopings of 10¹⁷ to 10²¹ per cm³ that give the coefficient the carriers' own sign, and leave the Fermi level within 0.5 eV of the gap. At 900 K it is still rising at one of those limits."]}, "run_times": {"this_property": ["r²SCAN+SOC single point with band energies, 3 runs (10 atoms, 75 k-points): from 19 s (bands at 30 k-points) to 28 s (bands at 47 k-points) on 16 vCPUs, summing to 67 s.", "BoltzTraP2, band interpolation and Boltzmann transport (10 atoms, 12 bands, 78 irreducible k-points): 7 s on 4 vCPUs (AMD EPYC).", "BoltzTraP2, band interpolation and search for valleys (10 atoms, 12 bands, 78 irreducible k-points): 3 s on 4 vCPUs (AMD EPYC).", "Together these used 19 vCPU-minutes."]}}